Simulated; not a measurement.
{"formula": "V5Si3", "space_group": "P6_3/mcm", "property": "phonon spectrum", "method": {"name": "harmonic phonons by finite displacements in r²SCAN", "program": "The DFT code for the forces and phonopy 4.13 for the interpolation, with our own scripts for the force constants and sums", "known_error": "In our tests on crystals that r²SCAN makes magnetic metals, the highest optical frequency at Γ, without any longitudinal shift, was typically 4% from the measured one and at worst 19% (12 crystals), but it gave a stable ferromagnet (hcp Co) a large imaginary mode in two programs."}, "notes": ["The force constants are from frozen waves at 6 distinct wavevectors, on a superlattice that is at least 14 Å across.", "The electrons are smeared by 0.15 eV, which weakens any anomaly that comes from the Fermi surface.", "The sums over the modes are given whether or not the crystal survives to each temperature, and leave out anharmonicity, thermal expansion, the electrons' part and the spins' part.", "The forces are those of its calculated ferrimagnetic order at 0 K.", "The k-points can move a metal's low modes far: in our tests a denser mesh raised one by half in one metal, and made a large imaginary one real in another.", "The spectrum is that of this magnetic state, and weak moments that the real metal lacks could hide an instability.", "An instability that the Fermi surface causes between the calculated wavevectors could be missed, as could a weak one to a uniform strain.", "The Debye temperature is that of a Debye spectrum with the same mean frequency, and can lie far from the usual one, which rests on the sound waves.", "The dispersion's lines are in the reciprocal axes of the conventional cell, and run from Γ up to the wave that doubles the primitive cell. A point with * is interpolated, which is least sure for the lowest branches, and can make a real mode imaginary.", "The remaining notes are on the crystal's structure and ground state.", "A real form can lie above another if it is made at high pressure or temperature. DFT can also misrank two forms, as r²SCAN puts rutile above anatase, and hcp Co above bcc.", "r²SCAN can give a metal moments that are too large, or that the real one lacks, and can choose the wrong order."], "caution": "The crystal's structure or ground state is in some doubt; see the notes after the results.", "values": {"has_imaginary_modes": false, "highest_frequency_cm-1": 490, "optical_frequencies_at_gamma_cm-1": [136, 136, 144, 162, 162, 163, 186, 190, 190, 216, 216, 216, 216, 216, 223, 229, 243, 243, 252, 252, 255, 268, 268, 273, 273, 320, 332, 334, 334, 346, 352, 386, 386, 387, 399, 409, 409, 421, 421, 450, 450, 467, 473, 473, 489], "frequencies_at_zone_boundary_cm-1": {"M": [90, 97, 127, 130, 134, 140, 145, 149, 162, 166, 174, 183, 194, 209, 217, 224, 225, 227, 228, 239, 240, 255, 260, 262, 271, 278, 282, 287, 315, 321, 329, 334, 354, 355, 378, 381, 384, 389, 402, 413, 415, 424, 445, 467, 468, 475, 482, 483], "A": [137, 137, 137, 137, 150, 150, 192, 192, 192, 192, 195, 195, 203, 203, 203, 203, 226, 226, 235, 235, 235, 235, 270, 270, 275, 275, 275, 275, 324, 324, 340, 340, 340, 340, 357, 357, 393, 393, 420, 420, 420, 420, 464, 464, 464, 464, 483, 483], "L": [138, 138, 146, 146, 165, 165, 185, 185, 194, 194, 194, 194, 200, 200, 213, 213, 223, 223, 235, 235, 241, 241, 252, 252, 271, 271, 302, 302, 306, 306, 336, 336, 345, 345, 351, 351, 392, 392, 416, 416, 416, 416, 466, 466, 475, 475, 478, 478]}, "dispersion_cm-1": {"(ζ, 0, 0)": {"ζ = 0": [0, 0, 0, 136, 136, 145, 162, 162, 163, 186, 190, 190, 216, 216, 216, 216, 216, 223, 229, 243, 243, 252, 252, 255, 268, 268, 273, 273, 320, 332, 334, 334, 346, 352, 386, 386, 387, 399, 409, 409, 421, 421, 450, 450, 467, 473, 473, 489], "ζ = 1/4*": [59, 59, 106, 130, 132, 138, 153, 154, 163, 183, 185, 186, 201, 203, 216, 218, 225, 227, 239, 239, 241, 245, 248, 261, 275, 278, 279, 280, 316, 327, 334, 340, 344, 354, 383, 384, 387, 389, 407, 411, 415, 422, 447, 459, 469, 476, 477, 485], "ζ = 1/2": [90, 97, 127, 130, 134, 140, 145, 149, 162, 166, 174, 183, 194, 209, 217, 224, 225, 227, 228, 239, 240, 255, 260, 262, 271, 278, 282, 287, 315, 321, 329, 334, 354, 355, 378, 381, 384, 389, 402, 413, 415, 424, 445, 467, 468, 475, 482, 483]}, "(ζ, ζ, 0)": {"ζ = 0": [0, 0, 0, 136, 136, 145, 162, 162, 163, 186, 190, 190, 216, 216, 216, 216, 216, 223, 229, 243, 243, 252, 252, 255, 268, 268, 273, 273, 320, 332, 334, 334, 346, 352, 386, 386, 387, 399, 409, 409, 421, 421, 450, 450, 467, 473, 473, 489], "ζ = 1/3*": [115, 115, 116, 116, 126, 129, 143, 143, 157, 173, 173, 186, 209, 219, 219, 226, 226, 226, 226, 240, 246, 254, 254, 261, 261, 263, 292, 297, 314, 324, 324, 338, 338, 367, 367, 376, 391, 392, 405, 405, 424, 424, 457, 457, 458, 481, 481, 487], "ζ = 1/2": [90, 97, 127, 130, 134, 140, 145, 149, 162, 166, 174, 183, 194, 209, 217, 224, 225, 227, 228, 239, 240, 255, 260, 262, 271, 278, 282, 287, 315, 321, 329, 334, 354, 355, 378, 381, 384, 389, 402, 413, 415, 424, 445, 467, 468, 475, 482, 483]}, "(0, 0, ζ)": {"ζ = 0": [0, 0, 0, 136, 136, 145, 162, 162, 163, 186, 190, 190, 216, 216, 216, 216, 216, 223, 229, 243, 243, 252, 252, 255, 268, 268, 273, 273, 320, 332, 334, 334, 346, 352, 386, 386, 387, 399, 409, 409, 421, 421, 450, 450, 467, 473, 473, 489], "ζ = 1/4": [78, 78, 129, 144, 149, 149, 157, 157, 175, 184, 201, 201, 203, 203, 220, 221, 221, 231, 232, 238, 238, 244, 244, 257, 257, 276, 290, 290, 309, 326, 326, 338, 348, 358, 370, 370, 388, 402, 414, 414, 421, 421, 455, 455, 471, 471, 473, 490], "ζ = 1/2": [137, 137, 137, 137, 150, 150, 192, 192, 192, 192, 195, 195, 203, 203, 203, 203, 226, 226, 235, 235, 235, 235, 270, 270, 275, 275, 275, 275, 324, 324, 340, 340, 340, 340, 357, 357, 393, 393, 420, 420, 420, 420, 464, 464, 464, 464, 483, 483]}}, "density_of_states": {"bin_width_cm-1": 25, "percent_of_modes": [0, 0, 0, 1, 2, 7, 7, 7, 9, 12, 7, 5, 4, 7, 5, 5, 8, 1, 7, 5]}, "mean_frequency_cm-1": 286, "mean_frequency_by_element_cm-1": {"V": 246, "Si": 352}, "debye_temperature_of_the_mean_frequency_K": 549, "widest_gap_cm-1": 20, "branch_groups": [{"branches": 42, "range_cm-1": [0, 425], "kinetic_energy_percent": {"V": 68, "Si": 32}}, {"branches": 6, "range_cm-1": [445, 490], "kinetic_energy_percent": {"Si": 79, "V": 21}}], "zero_point_energy_meV_per_atom": 53.2, "vibrational_free_energy_meV_per_atom": {"50 K": 53, "100 K": 52, "200 K": 43, "298 K": 25, "600 K": -68, "1000 K": -249}, "vibrational_entropy_J_per_K_mol_atoms": {"50 K": 0.6, "100 K": 4.1, "200 K": 13.3, "298 K": 21.1, "600 K": 37.0, "1000 K": 49.3}, "isochoric_heat_capacity_J_per_K_mol_atoms": {"50 K": 2.1, "100 K": 8.7, "200 K": 17.6, "298 K": 21.0, "600 K": 23.9, "1000 K": 24.5}, "isochoric_specific_heat_at_298_K_J_per_g_K": 0.497, "mean_on_site_force_constant_N_per_m": {"V": 207, "Si": 225}, "rms_displacement_along_one_axis_at_298_K_Å": {"V": 0.063, "Si": 0.064}, "rms_displacement_along_one_axis_at_0_K_Å": {"V": 0.039, "Si": 0.045}, "rms_displacement_by_axis_at_298_K_Å": {"V": {"c": 0.065, "perpendicular to c": 0.062}, "Si": {"c": 0.073, "perpendicular to c": 0.06}}}, "measured": ["Measured on V5Si3 (I4/mcm): Debye temperature 345 K (film, from parallel-resistor fit to resistivity curve, Bloch-Grüneisen resistivity fit).", "Measured on V5Si3 (I4/mcm): heat capacity 171.12 J/(mol K) (298.15 K).", "Measured on V5Si3 (I4/mcm): heat capacity 204.44 J/(mol K), or 25.555 J/(K·mol of atoms) (298 K).", "Measured on V5Si3 (I4/mcm): standard entropy 208.78 J/(mol K) (298 K).", "Measured on V5Si3 (I4/mcm): standard entropy 208.78 J/(mol K), or 26.098 J/(K·mol of atoms) (298 K)."], "structure": {"cell": {"a": 7.106, "c": 4.802}, "sites": [["V", "4d", "1/3", "2/3", 0], ["V", "6g", 0.2463, 0, 0.25], ["Si", "6g", 0.6047, 0, 0.25]], "relaxed_in": "r²SCAN", "starting_structure": "a calculated one from the Materials Project"}, "ground_state": {"method": "r²SCAN", "program": "dft", "energy_above_hull_meV_per_atom": 45, "magnetic_order": "ferrimagnetic", "kind_of_order_is_decided_in_this_method": false}, "notes_on_the_results": {"notes": ["The zone's boundary is listed only where a wave doubles the cell. The softest mode there has 80% of its kinetic energy on V and 20% on Si, and moves the atoms mostly perpendicular to c. V moves furthest.", "The remaining notes are on the crystal's structure and ground state.", "The crystal lies 45 meV per atom above another structure of this formula, a measured one (COD 1539602) in space group I4/mcm.", "The magnetic order is undecided, since the lowest states are too close to rank with confidence."]}, "run_times": {"this_property": ["r²SCAN single point, 25 runs (spin-polarised): from 32 s (16 atoms, 576 k-points) to 12 min (32 atoms, 288 k-points) on 16 vCPUs (AMD EPYC), summing to 3.1 h.", "r²SCAN single point, 10 runs (64 atoms, 144 k-points, spin-polarised): 11 to 18 min each on 32 vCPUs, summing to 2.3 h.", "phonopy, phonon spectrum and thermal properties from given force constants (16 atoms): 2 s on 4 vCPUs (Intel Xeon).", "phonopy, phonon density of states from given force constants (16 atoms): 2 s on 4 vCPUs (Intel Xeon).", "phonopy, phonon dispersion from given force constants (16 atoms): 2 s on 4 vCPUs (Intel Xeon).", "Together these used 125 vCPU-hours."]}}